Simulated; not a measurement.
{"material": "Pm-3m NbO(110) on P6₂22 NbGe₂(10-10)", "family": "joints between two conductors", "design": {"substrate": "NbGe2", "film": "NbO", "fit": 1}, "method": "One abrupt interface between two stoichiometric slabs in vacuum, at 0 K, with the film strained to the substrate. Indices are on the axes of each space group's standard setting. Each crystal was relaxed beforehand in r²SCAN+rVV10 in VASP. The learned potential PET-MAD ranked its faces and endings, and with D3 chose the arrangement, and but for magnetic metals and some other magnets set the film's thinning and inner displacements and each slab's far face, which DFT holds as they are. r²SCAN+rVV10 in our DFT code (PAW, 480 eV, dipole correction) relaxed up to 6 Å on each side of the interface, and the same atoms of each slab alone, for up to three pairs of endings. The values are those of the pair with the highest work of separation less the cost of its two cuts, which is the potential's less what the bare slabs gain in DFT.", "check_against_measurements": {"summary": "The works were compared with published values for 30 pairs. The 6 pairs of solid elements, whose values rest on estimated surface energies, were 0.27 J/m² off (root mean square), but the 24 of a metal on a carbide, nitride or boride, mostly measured as liquid drops and then raised by 28% (the median by which the solid metals' calculated surface energies exceed their liquids' measured surface tensions), were 1.3 J/m² too high on average, and their differences hardly beat predicting none (1.15 against 1.26 J/m²). The work functions of 41 faces, nearly all of elements, were 0.31 eV off, and 0.11 eV too low on average. Works between other compounds, and the distance, are unchecked. About a fifth of the library was added after this comparison: most of its magnets, ordered alloys and semimetals, every crystal of over 24 atoms, and those with Pr, Nd or a noble gas.", "properties": {"work of separation": {"bar": "missed, with an error in a change of 1.18 J/m², against a bar of 0.45 and 1.44 for predicting no change", "least_change_taken_as_resolved": "1.45 J/m²"}, "contact potential": {"bar": "missed, with an error in a change of 0.41 eV, against a bar of 0.30 and 0.82 for predicting no change", "least_change_taken_as_resolved": "0.45 eV"}}}, "warnings": ["Nothing tests how far the two crystals would react in time, or whether this interface could be grown. Other faces, endings or oxygen contents can give very different values."], "caution": "Some of these results are doubtful; see the notes after them.", "substrate": {"formula": "NbGe2", "space_group": "P6_222", "lattice_lengths_A": [4.957, 4.957, 6.768], "face": "(10-10)", "cells_in_the_ending": 1, "outer_planes_before_relaxing": "Nb, Ge₂ at 0.7 Å, Ge at 1.4 Å, Nb₂ at 2.1 Å", "on_the_relaxed_bare_face": "each element's outermost atom lies at a depth of 0.0 Å for Nb and 0.2 Å for Ge", "bare_work_function_eV": 3.82}, "film": {"formula": "NbO", "space_group": "Pm-3m", "lattice_lengths_A": [4.208, 4.208, 4.208], "face": "(110)", "cells_in_the_ending": 1, "outer_planes_before_relaxing": "NbO, NbO at 1.5 Å, Nb₂O₂ at 3.0 Å (the cut goes through a plane of Nb₂O₂, and leaves it partly filled, with NbO)", "on_the_relaxed_bare_face": "each element's outermost atom lies at a depth of 0.0 Å for O and 0.4 Å for Nb", "note": "The lattice lengths are the unstrained crystal's, and the bare levels the strained film's.", "bare_work_function_eV": 2.56}, "fit": "4 cells of NbO(110) on 3 of NbGe₂(10-10), with [001] along [1-21-3], in 100.7 Å² and 177 atoms; the film is strained by +2.0% and −1.5% in the plane and −0.3% along its normal", "values": {"work_of_separation_J_per_m2": 2.15, "shortest_distance_across_A": 2.04, "contact_potential_eV": -1.26}, "standard_errors": {"work_of_separation_J_per_m2": 0.02, "contact_potential_eV": 0.38, "shortest_distance_across_A": 0.01}, "definitions": {"work_of_separation_J_per_m2": "The energy to part the interface into two relaxed slabs, with the film still strained.", "shortest_distance_across_A": "The shortest distance between an atom of the substrate and one of the film.", "contact_potential_eV": "The film's work function less the substrate's, on the bare faces that join.", "standard_errors": "Rough allowances for tied endings, a field in a slab, charge in r²SCAN's bands or a semimetal's gap on the k-mesh. They aren't statistical, and leave out the method's own error."}, "search": ["the learned potential PET-MAD, with D3's dispersion, relaxed 32 placings of 2 pairs of endings, and has a work of separation of 2.24 J/m² for this one", "NbGe₂ ends, before relaxing and in one cell of its face, in Nb, Ge₂ at 0.7 Å, Ge at 1.4 Å, Nb₂ at 2.1 Å", "NbO ends, before relaxing and in one cell of its face, in NbO, NbO at 1.5 Å, Nb₂O₂ at 3.0 Å (the cut goes through a plane of Nb₂O₂, and leaves it partly filled, with NbO)"], "other_endings": ["in the same DFT with NbGe₂ ending in Ge₂, Ge at 0.7 Å, Nb₂ at 1.4 Å, Ge at 2.2 Å, which ranks 0.04 J/m² behind: contact potential −2.01 eV and work of separation 2.11 J/m², with a bare work function of 4.57 eV for NbGe₂ and O–Ge nearest across (its joined cell's furthest atom, of Ge, moved 2.29 Å; less sure, for a rearranged joined cell and the start of a reaction or of mixing)", "another pair of endings ties with the first, in this ranking or in the potential's alone, so its values could have come first"], "bonding": "shortest distance across 2.04 Å (O–Nb, the film's atom first); contacts within 1.17 times their covalent radii and 0.7 Å of both atoms' shortest: O–Nb 3.0 per nm² at 2.04–2.57 Å, Nb–Ge 11.9 per nm² at 2.58–3.16 Å, Nb–Nb 8.9 per nm² at 2.69–3.47 Å", "structure": {"cell_A": [[4.957, 6.768, 0.0], [-9.914, 6.768, 0.0], [0.0, 0.0, 38.4]], "symbols": "Ge Ge Ge Nb Nb Ge Ge Ge Nb Ge Ge Ge Nb Nb Ge Ge Ge Nb Ge Ge Ge Nb Nb Ge Ge Ge Nb Ge Ge Ge Nb Nb Ge Ge Ge Nb Ge Ge Ge Nb Nb Ge Ge Ge Nb Ge Ge Ge Nb Nb Ge Ge Ge Nb Ge Ge Ge Nb Nb Ge Ge Ge Nb Ge Ge Ge Nb Nb Ge Ge Ge Nb Ge Ge Ge Nb Nb Ge Ge Ge Nb Nb O Nb O Nb Nb O O Nb O Nb Nb O O Nb O Nb Nb O O Nb O Nb O Nb O Nb O Nb Nb O O Nb O Nb Nb O O Nb O Nb Nb O O Nb O Nb O Nb O Nb O Nb Nb O O Nb O Nb Nb O O Nb O Nb Nb O O Nb O Nb O Nb O Nb O Nb Nb O O Nb O Nb Nb O O Nb O Nb Nb O O Nb O Nb O", "substrate_atoms": 81, "positions_from_the_learned_potential_A": [[-3.93, 6.87, 6.69], [-5.98, 4.42, 6.69], [-2.47, 9.03, 7.33], [-1.28, 6.78, 8.09], [-3.67, 11.27, 8.09], [0.0, 9.02, 8.57], [-6.18, 4.49, 9.47], [-3.73, 6.79, 9.47], [-2.48, 9.02, 10.25], [-1.2, 6.77, 10.89], [-3.75, 11.28, 10.88], [-0.0, 9.02, 11.56], [-3.72, 6.77, 12.34], [-6.2, 4.51, 12.34], [-2.48, 9.02, 13.09], [-3.67, 11.29, 13.76], [-1.23, 6.74, 13.81], [0.01, 9.0, 14.5], [-3.68, 6.78, 15.2], [-6.14, 4.53, 15.19], [-2.4, 9.01, 15.82], [-1.18, 6.71, 16.79], [-3.75, 11.23, 16.46], [0.12, 8.97, 17.49], [-6.72, 4.75, 18.06], [-3.95, 6.9, 17.99], [-2.47, 9.09, 18.52], [-8.89, 6.87, 6.69], [-5.98, 11.19, 6.69], [-7.43, 9.03, 7.33], [-6.24, 6.78, 8.09], [1.28, 4.5, 8.09], [-4.95, 9.02, 8.57], [-6.18, 11.26, 9.47], [-8.69, 6.79, 9.47], [-7.44, 9.02, 10.25], [-6.16, 6.77, 10.89], [1.21, 4.51, 10.88], [-4.96, 9.02, 11.56], [-8.67, 6.77, 12.34], [-6.2, 11.28, 12.34], [-7.44, 9.02, 13.09], [1.23, 4.54, 13.8], [-6.23, 6.76, 13.75], [-4.95, 9.02, 14.42], [-8.7, 6.78, 15.29], [-6.22, 11.29, 15.1], [-7.47, 9.04, 15.68], [-6.2, 6.84, 16.51], [1.27, 4.49, 16.71], [-4.92, 9.07, 17.32], [-6.11, 11.24, 17.83], [-6.35, 6.85, 19.3], [-7.47, 8.91, 18.29], [1.03, 6.87, 6.69], [-1.02, 4.42, 6.69], [-2.47, 2.26, 7.33], [3.68, 6.78, 8.09], [-3.67, 4.5, 8.09], [0.0, 2.26, 8.57], [-1.22, 4.49, 9.47], [1.22, 6.79, 9.47], [-2.48, 2.26, 10.25], [3.75, 6.77, 10.89], [-3.75, 4.51, 10.88], [-0.0, 2.26, 11.56], [1.24, 6.77, 12.34], [-1.24, 4.51, 12.34], [-2.48, 2.26, 13.09], [-3.68, 4.5, 13.82], [3.68, 6.79, 13.78], [-0.02, 2.27, 14.49], [1.25, 6.76, 15.31], [-1.24, 4.49, 15.33], [-2.49, 2.26, 15.98], [3.67, 6.75, 16.55], [-3.67, 4.54, 16.66], [-0.05, 2.13, 17.42], [-0.88, 4.33, 18.53], [1.45, 6.64, 18.53], [-2.3, 2.12, 19.41], [-2.52, 2.26, 31.29], [0.99, 7.5, 31.71], [0.15, 8.08, 29.96], [-1.22, 1.38, 30.13], [-0.0, 0.55, 28.7], [-2.47, 2.23, 28.65], [1.22, 7.33, 28.46], [3.65, 5.67, 28.82], [2.56, 6.4, 27.14], [-3.7, 3.07, 27.16], [-2.43, 2.2, 25.66], [0.08, 0.49, 25.63], [3.76, 5.59, 25.66], [1.29, 7.28, 25.66], [0.01, 8.02, 24.18], [-1.23, 1.39, 24.17], [-0.01, 0.6, 22.62], [-2.41, 2.19, 22.52], [1.27, 7.29, 22.63], [3.72, 5.67, 22.78], [2.65, 6.56, 21.16], [-3.68, 2.92, 21.11], [0.09, 0.48, 19.72], [3.96, 5.54, 20.02], [-7.47, 5.65, 31.29], [-3.97, 10.89, 31.71], [-4.81, 11.46, 29.96], [-6.18, 4.77, 30.13], [-4.96, 3.93, 28.7], [-7.43, 5.62, 28.65], [-3.74, 10.71, 28.46], [-1.31, 9.05, 28.82], [-2.4, 9.79, 27.14], [-8.66, 6.45, 27.16], [-7.39, 5.59, 25.66], [-4.88, 3.88, 25.63], [-1.19, 8.97, 25.66], [-3.66, 10.66, 25.66], [-4.92, 11.46, 24.15], [-6.17, 4.74, 24.14], [-4.99, 3.92, 22.6], [-7.31, 5.58, 22.48], [-3.72, 10.72, 22.57], [-1.21, 8.95, 22.75], [-2.38, 9.74, 21.25], [-8.66, 6.5, 21.28], [-5.01, 3.73, 19.8], [-1.15, 8.58, 20.05], [-0.04, 5.65, 31.29], [-1.49, 4.12, 31.71], [-2.33, 4.69, 29.96], [1.26, 4.77, 30.13], [2.47, 3.93, 28.7], [0.0, 5.62, 28.65], [-1.26, 3.94, 28.46], [1.17, 2.28, 28.82], [0.08, 3.02, 27.14], [-1.22, 6.45, 27.16], [0.05, 5.59, 25.66], [2.56, 3.88, 25.63], [1.29, 2.21, 25.66], [-1.19, 3.89, 25.66], [-2.35, 4.79, 24.19], [1.29, 4.75, 24.24], [2.57, 3.9, 22.81], [0.02, 5.62, 22.78], [-1.23, 3.92, 22.65], [1.23, 2.28, 22.76], [-0.07, 2.99, 21.17], [-1.16, 6.36, 21.41], [2.42, 4.14, 20.01], [1.38, 2.28, 20.01], [-4.99, 9.03, 31.29], [-6.45, 7.5, 31.71], [-7.29, 8.08, 29.96], [-3.7, 8.15, 30.13], [-2.48, 7.32, 28.7], [-4.95, 9.0, 28.65], [-6.21, 7.33, 28.46], [-3.78, 5.67, 28.82], [-4.88, 6.4, 27.14], [-6.18, 9.84, 27.16], [-4.91, 8.97, 25.66], [-2.4, 7.26, 25.63], [-3.67, 5.59, 25.66], [-6.14, 7.28, 25.66], [-7.33, 8.16, 24.15], [-3.68, 8.15, 24.18], [-2.39, 7.22, 22.79], [-5.02, 9.04, 22.68], [-6.14, 7.3, 22.63], [-3.69, 5.57, 22.82], [-4.72, 6.35, 21.2], [-6.21, 9.92, 21.3], [-1.97, 6.59, 19.61], [-3.52, 5.28, 20.06]], "relaxed_positions_A": [[-3.93, 6.87, 6.69], [-5.98, 4.42, 6.69], [-2.47, 9.03, 7.33], [-1.28, 6.78, 8.09], [-3.67, 11.27, 8.09], [0.0, 9.02, 8.57], [-6.18, 4.49, 9.47], [-3.73, 6.79, 9.47], [-2.48, 9.02, 10.25], [-1.2, 6.77, 10.89], [-3.75, 11.28, 10.88], [-0.0, 9.02, 11.56], [-3.72, 6.77, 12.34], [-6.2, 4.51, 12.34], [-2.48, 9.02, 13.09], [-3.69, 11.3, 13.77], [-1.23, 6.74, 13.82], [0.01, 9.01, 14.54], [-3.67, 6.78, 15.14], [-6.19, 4.51, 15.18], [-2.43, 9.01, 15.78], [-1.2, 6.75, 16.77], [-3.78, 11.22, 16.47], [0.14, 8.93, 17.57], [-6.64, 4.7, 17.95], [-3.82, 6.87, 17.82], [-2.51, 9.09, 18.48], [-8.89, 6.87, 6.69], [-5.98, 11.19, 6.69], [-7.43, 9.03, 7.33], [-6.24, 6.78, 8.09], [1.28, 4.5, 8.09], [-4.95, 9.02, 8.57], [-6.18, 11.26, 9.47], [-8.69, 6.79, 9.47], [-7.44, 9.02, 10.25], [-6.16, 6.77, 10.89], [1.21, 4.51, 10.88], [-4.96, 9.02, 11.56], [-8.67, 6.77, 12.34], [-6.2, 11.28, 12.34], [-7.44, 9.02, 13.09], [1.24, 4.53, 13.8], [-6.25, 6.76, 13.76], [-4.95, 9.02, 14.45], [-8.69, 6.8, 15.31], [-6.26, 11.26, 15.13], [-7.48, 9.04, 15.79], [-6.16, 6.84, 16.54], [1.28, 4.52, 16.77], [-4.96, 9.07, 17.29], [-6.1, 11.25, 17.93], [-6.8, 6.65, 19.37], [-7.41, 8.92, 18.44], [1.03, 6.87, 6.69], [-1.02, 4.42, 6.69], [-2.47, 2.26, 7.33], [3.68, 6.78, 8.09], [-3.67, 4.5, 8.09], [0.0, 2.26, 8.57], [-1.22, 4.49, 9.47], [1.22, 6.79, 9.47], [-2.48, 2.26, 10.25], [3.75, 6.77, 10.89], [-3.75, 4.51, 10.88], [-0.0, 2.26, 11.56], [1.24, 6.77, 12.34], [-1.24, 4.51, 12.34], [-2.48, 2.26, 13.09], [-3.67, 4.5, 13.82], [3.69, 6.78, 13.81], [-0.01, 2.27, 14.52], [1.27, 6.77, 15.3], [-1.25, 4.5, 15.35], [-2.47, 2.28, 16.01], [3.7, 6.75, 16.59], [-3.74, 4.54, 16.65], [-0.03, 2.18, 17.44], [-0.72, 4.51, 18.7], [1.46, 6.75, 18.45], [-2.41, 2.3, 19.21], [-2.65, 2.43, 31.32], [0.85, 7.67, 31.75], [0.01, 8.24, 30.0], [-1.36, 1.55, 30.16], [-0.14, 0.71, 28.73], [-2.61, 2.4, 28.68], [1.08, 7.49, 28.5], [3.51, 5.83, 28.86], [2.42, 6.57, 27.17], [-3.84, 3.23, 27.19], [-2.57, 2.37, 25.7], [-0.06, 0.66, 25.67], [3.63, 5.75, 25.69], [1.16, 7.44, 25.69], [-0.08, 8.27, 24.21], [-1.35, 1.54, 24.24], [-0.12, 0.71, 22.74], [-2.58, 2.4, 22.66], [1.15, 7.47, 22.71], [3.58, 5.81, 22.82], [2.49, 6.72, 21.22], [-3.77, 3.12, 21.22], [0.06, 0.6, 19.74], [3.75, 5.75, 20.05], [-7.61, 5.81, 31.32], [-4.1, 11.05, 31.75], [-4.95, 11.63, 30.0], [-6.32, 4.93, 30.16], [-5.1, 4.1, 28.73], [-7.57, 5.78, 28.68], [-3.87, 10.87, 28.5], [-1.44, 9.21, 28.86], [-2.54, 9.95, 27.17], [-8.79, 6.62, 27.19], [-7.53, 5.75, 25.7], [-5.02, 4.04, 25.67], [-1.33, 9.14, 25.69], [-3.8, 10.82, 25.69], [-5.03, 11.67, 24.19], [-6.28, 4.89, 24.21], [-5.08, 4.06, 22.67], [-7.52, 5.75, 22.65], [-3.84, 10.84, 22.65], [-1.32, 9.11, 22.78], [-2.55, 9.84, 21.24], [-8.82, 6.61, 21.37], [-5.01, 3.76, 19.74], [-1.23, 8.68, 20.11], [-0.17, 5.81, 31.32], [-1.63, 4.28, 31.75], [-2.47, 4.86, 30.0], [1.12, 4.93, 30.16], [2.34, 4.1, 28.73], [-0.13, 5.78, 28.68], [-1.39, 4.11, 28.5], [1.04, 2.45, 28.86], [-0.06, 3.18, 27.17], [-1.36, 6.62, 27.19], [-0.09, 5.75, 25.7], [2.42, 4.04, 25.67], [1.15, 2.37, 25.69], [-1.32, 4.06, 25.69], [-2.55, 4.88, 24.21], [1.15, 4.9, 24.28], [2.38, 4.08, 22.76], [-0.03, 5.75, 22.76], [-1.34, 4.07, 22.71], [1.1, 2.41, 22.81], [-0.15, 3.14, 21.24], [-1.32, 6.5, 21.52], [2.1, 4.37, 19.92], [1.28, 2.4, 20.05], [-5.13, 9.2, 31.32], [-6.58, 7.67, 31.75], [-7.43, 8.24, 30.0], [-3.84, 8.32, 30.16], [-2.62, 7.48, 28.73], [-5.09, 9.17, 28.68], [-6.35, 7.49, 28.5], [-3.92, 5.83, 28.86], [-5.01, 6.57, 27.17], [-6.32, 10.0, 27.19], [-5.05, 9.14, 25.7], [-2.54, 7.42, 25.67], [-3.81, 5.75, 25.69], [-6.28, 7.44, 25.69], [-7.51, 8.28, 24.19], [-3.84, 8.31, 24.23], [-2.61, 7.45, 22.78], [-5.14, 9.18, 22.64], [-6.3, 7.45, 22.69], [-3.83, 5.75, 22.82], [-4.9, 6.58, 21.2], [-6.4, 10.08, 21.33], [-2.07, 6.73, 19.71], [-3.71, 5.51, 20.06]], "largest_force_eV_per_A": 0.072}, "notes_on_the_results": {"warnings": ["The joined cell has rearranged, moving an atom of Ge in NbGe₂ by 2.3 Å, and another search could end elsewhere."]}, "run_times": ["structure search with the learned potential PET-MAD and D3 (177 atoms): 374 s on 16 vCPUs (AMD EPYC).", "r²SCAN+rVV10 relaxation of a slab in our DFT code, 6 runs (81 to 177 atoms): 115 to 1,986 s each on 16 vCPUs (Intel Xeon).", "r²SCAN+rVV10 single point of a slab in our DFT code, 2 runs (177 atoms): 259 to 417 s each on 60 vCPUs (Intel Xeon).", "r²SCAN+rVV10 single point of a slab in our DFT code, 3 runs (81 to 96 atoms): 108 to 229 s each on 16 vCPUs (Intel Xeon)."]}